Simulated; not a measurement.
{"material": "amorphous SiO₂/largely crystalline HfO₂ with an oxide layer of 75% Po and 25% Ra", "family": "dipole layers between amorphous silica and largely crystalline hafnia", "design": {"dopant": "Ra", "codopant": "Po", "share": 75}, "added_cations_1e14_per_cm2": {"Po": 5.44, "Ra": 1.81}, "method": "Learned potentials made this structure. NEP89 quenched the two films, and PET-MAD relaxed them, and then, with every mass set to 25 u, melted the middle of the stack at 5000 K, held it at 3200 K for 4.5 ps, cooled it to 1400 K in 9 ps and then to 100 K, and relaxed it. r²SCAN at 500 eV (PAW, Γ point, dipole correction) then relaxed it for up to 12 steps, towards 0.12 eV/Å. Atoms tagged 0 stayed where the potentials put them, and those tagged 2 moved as one body. The undoped stacks' and crystalline oxides' values were calculated beforehand in the DFT code, with the same PAW files. A threshold shift is the vacuum step of a blank, which is the same stack with a layer of HfO₂, less this stack's.", "check_against_measurements": "This method missed its check: for six elements, differences between mean shifts were 0.32 V off, where 0.25 was allowed and predicting no change gives 0.44. That supports a large change's direction, and not its size. The other quantities are unchecked. No measured shift was compared for Po. No measured shift was compared for Ra.", "limits": "There is no silicon channel, gate metal or fixed charge, and the layer was put at the interface by hand. The potentials have no explicit long-range electrostatics. PET-MAD's energies favour large dipoles more than r²SCAN's do, so it probably exaggerates differences between layers. The slab's free faces can set its gap. The melt's height is fixed by an assumed volume for each oxide, which the added thickness mostly repeats.", "note": "This is one small glass. Its step scatters from glass to glass by 0.6 to 1.2 V, depending on the layer, so only the mean of many is a prediction. A state's shares are as the DFT code divides it among the atoms, and another division would give other shares.", "zero_of_the_shifts": "The blank only adds HfO₂ to HfO₂, which should shift nothing, yet its vacuum step lies 0.26 ± 0.05 V from that of the stack with no layer, for an unknown cause. So the zero of these shifts is unsure by about that much, and those from the blank were mostly more negative than the measured ones.", "threshold_shift_of_all_cells_V": {"mean": -1.266, "standard_error": 0.074, "cells": 126, "mean_from_the_stack_with_no_layer": -0.997}, "r2SCAN": {"vacuum_step_hafnia_less_silica_eV": 0.186, "slab_gap_eV": 2.388, "highest_filled_state_shares": {"O": 0.95, "Si": 0.0, "Hf": 0.05, "Po": 0.0, "Ra": 0.0}, "lowest_empty_state_shares": {"O": 0.47, "Si": 0.03, "Hf": 0.0, "Po": 0.5, "Ra": 0.0}, "threshold_shift_V": -1.888, "largest_force_left_eV_per_angstrom": 0.098, "dopants": {"Po": {"effective_coordination_number": 3.37, "oxygen_bond_angstrom": 2.034, "share_of_its_oxygens_on_Si": 0.28, "share_of_its_oxygens_on_Hf": 0.56}, "Ra": {"effective_coordination_number": 6.96, "oxygen_bond_angstrom": 2.774, "share_of_its_oxygens_on_Si": 0.0, "share_of_its_oxygens_on_Hf": 1.0}}, "Si_O_Si_bridges": 44, "oxygens_on_one_Si": 9, "O_O_bonds": 0}, "structure_from_the_learned_potentials": {"cell_angstrom": [10.5, 10.5, 29.0], "elements": "O O O O O Si Si Si Si O Si Si O O O O O O O O Si Si O O Si Si O O O O Si O O Si Si O O Si O O Si Si Si Si O Si O O O O O O Si Si O O O Si O O O O O Si O O O O O Si O O Hf O Hf Hf Hf Hf O O O O O O O O O O O Hf O O O O O O O O O O O O O O Hf Hf Hf O O O O O Hf Hf Hf O O O O O Hf Hf Hf Hf Hf Hf O Hf O Hf Hf O O O O O Hf Hf O O Hf O O O O O O O O O O O Po Ra Po O O O O Po Po Po O Ra Po O", "tags": "0110100111100100111001010110001111000011111110111000011100000000001110012211112111212112212221211212122112122121212112121221222211221111212221121111111111111111111111", "positions_angstrom": [[1.5, 6.109, 8.353], [2.911, 7.621, 12.139], [10.296, 3.081, 15.987], [9.453, 1.032, 5.026], [5.38, 7.325, 16.395], [4.208, 8.184, 6.031], [9.647, 2.476, 5.821], [1.519, 4.326, 12.316], [3.231, 9.289, 12.251], [4.451, 9.192, 11.123], [7.152, 4.066, 9.22], [3.072, 6.487, 8.22], [7.533, 4.379, 7.723], [9.601, 5.904, 9.52], [8.498, 3.562, 5.408], [2.8, 2.696, 7.345], [2.281, 1.403, 9.743], [1.588, 9.558, 11.746], [3.641, 6.665, 9.727], [9.347, 2.106, 7.384], [7.524, 4.675, 6.136], [9.214, 5.073, 10.858], [7.769, 8.031, 7.465], [4.444, 2.275, 10.746], [6.704, 9.218, 7.495], [0.137, 6.861, 8.722], [9.611, 9.568, 11.542], [3.265, 4.152, 5.261], [8.193, 6.123, 5.752], [9.105, 8.671, 5.225], [2.984, 1.732, 11.246], [8.87, 1.505, 12.667], [9.01, 0.678, 9.533], [5.399, 1.483, 9.66], [9.963, 10.041, 5.538], [0.976, 9.902, 5.018], [5.645, 8.907, 6.31], [2.952, 1.328, 8.21], [0.454, 10.305, 16.268], [4.651, 1.457, 16.64], [1.997, 0.349, 16.446], [3.633, 6.442, 11.34], [0.373, 8.507, 11.376], [6.636, 6.442, 11.026], [2.698, 5.136, 11.596], [2.338, 2.895, 5.789], [6.284, 0.351, 10.438], [6.862, 8.058, 10.887], [7.756, 6.776, 17.41], [3.351, 7.867, 7.384], [0.69, 3.065, 5.657], [9.98, 10.101, 7.16], [4.397, 5.188, 5.899], [5.854, 9.247, 10.373], [5.79, 8.977, 8.797], [6.467, 5.444, 9.739], [5.934, 4.643, 5.696], [2.359, 10.478, 5.633], [3.961, 5.355, 7.468], [3.424, 9.337, 5.211], [2.252, 0.192, 7.266], [2.692, 1.472, 5.039], [4.458, 0.77, 8.474], [8.807, 7.499, 6.358], [10.143, 7.243, 7.221], [4.354, 6.725, 5.284], [0.47, 8.02, 9.833], [8.411, 3.763, 10.252], [6.325, 2.685, 9.145], [9.003, 0.622, 7.941], [7.481, 0.161, 7.512], [1.933, 2.757, 11.982], [3.954, 4.994, 23.553], [5.104, 3.243, 23.978], [2.448, 8.506, 19.787], [4.392, 0.463, 14.839], [7.255, 8.482, 16.447], [10.469, 10.436, 18.528], [10.354, 3.252, 23.982], [6.421, 8.866, 18.3], [6.737, 6.96, 20.238], [0.147, 5.551, 17.096], [2.662, 3.25, 23.928], [5.213, 6.283, 11.778], [5.425, 4.994, 22.164], [1.343, 7.79, 15.278], [1.392, 3.026, 20.281], [5.424, 8.496, 22.161], [10.351, 10.251, 23.977], [7.97, 8.61, 19.838], [7.909, 10.25, 23.927], [7.951, 8.5, 21.97], [5.426, 1.497, 22.159], [7.533, 3.547, 17.217], [2.66, 10.247, 23.924], [4.151, 6.256, 14.263], [3.789, 10.228, 19.41], [2.704, 1.502, 21.969], [6.523, 1.212, 18.24], [2.702, 8.501, 21.965], [9.229, 10.241, 20.092], [5.102, 10.246, 23.974], [5.099, 6.744, 23.976], [9.278, 1.645, 18.335], [5.053, 10.371, 17.884], [1.29, 10.252, 22.451], [7.781, 1.313, 19.847], [7.953, 4.998, 21.972], [10.35, 6.748, 23.978], [8.042, 5.87, 11.716], [7.908, 6.753, 23.927], [1.005, 8.58, 18.272], [6.543, 3.246, 22.452], [9.977, 7.41, 17.527], [1.293, 3.253, 22.453], [6.684, 10.221, 20.402], [1.516, 6.871, 20.388], [7.954, 1.502, 21.971], [5.908, 9.861, 15.862], [7.912, 3.25, 23.929], [5.554, 3.042, 17.765], [3.952, 8.495, 23.55], [9.203, 8.499, 23.555], [5.776, 6.768, 18.466], [6.539, 6.746, 22.453], [9.206, 4.998, 23.556], [2.658, 6.751, 23.92], [3.958, 1.496, 23.553], [4.827, 3.974, 16.081], [2.628, 1.492, 19.846], [6.541, 10.247, 22.452], [0.174, 8.501, 22.165], [6.998, 3.085, 20.253], [3.666, 9.202, 13.906], [1.346, 10.312, 20.251], [5.345, 3.94, 13.259], [9.206, 1.501, 23.556], [3.449, 7.591, 15.514], [0.176, 1.505, 22.165], [2.703, 4.996, 21.967], [1.288, 6.75, 22.449], [1.364, 4.699, 13.884], [8.858, 9.245, 17.715], [0.174, 5.0, 22.163], [3.962, 7.455, 18.984], [4.074, 2.572, 19.089], [5.42, 4.886, 18.587], [9.424, 7.222, 19.388], [2.48, 1.183, 15.158], [3.307, 0.565, 12.313], [1.761, 1.066, 17.925], [3.252, 9.692, 16.565], [0.038, 8.918, 14.32], [2.86, 4.996, 19.335], [1.462, 4.459, 15.934], [5.86, 1.105, 13.696], [2.706, 6.048, 16.563], [9.044, 8.025, 15.399], [0.092, 7.51, 12.622], [5.783, 5.172, 14.819], [8.565, 2.165, 16.196], [6.842, 2.564, 12.77], [7.656, 3.288, 14.492], [9.083, 4.609, 19.585], [10.114, 1.015, 11.218], [0.023, 4.557, 11.649]]}, "structure_after_r2SCAN": {"cell_angstrom": [10.5, 10.5, 29.0], "elements": "O O O O O Si Si Si Si O Si Si O O O O O O O O Si Si O O Si Si O O O O Si O O Si Si O O Si O O Si Si Si Si O Si O O O O O O Si Si O O O Si O O O O O Si O O O O O Si O O Hf O Hf Hf Hf Hf O O O O O O O O O O O Hf O O O O O O O O O O O O O O Hf Hf Hf O O O O O Hf Hf Hf O O O O O Hf Hf Hf Hf Hf Hf O Hf O Hf Hf O O O O O Hf Hf O O Hf O O O O O O O O O O O Po Ra Po O O O O Po Po Po O Ra Po O", "tags": "0110100111100100111001010110001111000011111110111000011100000000001110012211112111212112212221211212122112122121212112121221222211221111212221121111111111111111111111", "positions_angstrom": [[1.5, 6.109, 8.353], [2.773, 7.556, 11.959], [10.016, 2.848, 15.642], [9.453, 1.032, 5.026], [5.037, 7.064, 16.138], [4.208, 8.184, 6.031], [9.647, 2.476, 5.821], [1.45, 4.25, 12.268], [3.108, 9.205, 12.147], [4.364, 9.154, 11.048], [7.127, 4.054, 9.211], [3.072, 6.487, 8.22], [7.533, 4.379, 7.723], [9.601, 5.953, 9.545], [8.498, 3.562, 5.408], [2.8, 2.696, 7.345], [2.257, 1.374, 9.714], [1.505, 9.544, 11.659], [3.683, 6.59, 9.704], [9.347, 2.106, 7.384], [7.524, 4.675, 6.136], [9.182, 5.078, 10.847], [7.769, 8.031, 7.465], [4.408, 2.228, 10.732], [6.704, 9.218, 7.495], [0.137, 6.87, 8.706], [9.543, 9.566, 11.452], [3.265, 4.152, 5.261], [8.193, 6.123, 5.752], [9.105, 8.671, 5.225], [2.942, 1.686, 11.221], [8.667, 1.423, 12.583], [8.999, 0.728, 9.524], [5.385, 1.46, 9.659], [9.963, 10.041, 5.538], [0.976, 9.902, 5.018], [5.645, 8.907, 6.31], [2.952, 1.328, 8.21], [0.147, 10.07, 15.926], [4.329, 1.204, 16.486], [1.685, 0.116, 16.189], [3.577, 6.345, 11.316], [0.3, 8.506, 11.242], [6.575, 6.399, 11.032], [2.623, 5.051, 11.526], [2.338, 2.895, 5.789], [6.244, 0.314, 10.444], [6.775, 8.019, 10.909], [7.413, 6.502, 17.087], [3.351, 7.867, 7.384], [0.69, 3.065, 5.657], [9.98, 10.101, 7.16], [4.397, 5.188, 5.899], [5.793, 9.213, 10.364], [5.789, 8.959, 8.787], [6.408, 5.412, 9.735], [5.934, 4.643, 5.696], [2.359, 10.478, 5.633], [3.961, 5.355, 7.468], [3.424, 9.337, 5.211], [2.252, 0.192, 7.266], [2.692, 1.472, 5.039], [4.458, 0.77, 8.474], [8.807, 7.499, 6.358], [10.143, 7.243, 7.221], [4.354, 6.725, 5.284], [0.449, 8.128, 9.676], [8.396, 3.773, 10.208], [6.31, 2.666, 9.152], [9.003, 0.622, 7.941], [7.481, 0.161, 7.512], [1.881, 2.688, 11.944], [3.527, 4.7, 23.279], [4.677, 2.949, 23.704], [2.044, 8.221, 19.52], [4.161, 0.315, 14.673], [6.93, 8.22, 16.175], [10.108, 10.141, 18.242], [9.927, 2.959, 23.708], [6.11, 8.572, 18.035], [6.332, 6.684, 19.97], [-0.139, 5.264, 16.887], [2.235, 2.957, 23.655], [5.158, 6.213, 11.797], [4.998, 4.7, 21.89], [1.022, 7.55, 15.022], [0.958, 2.707, 19.998], [4.996, 8.202, 21.887], [9.924, 9.958, 23.703], [7.579, 8.306, 19.624], [7.482, 9.956, 23.653], [7.524, 8.206, 21.696], [4.998, 1.204, 21.885], [7.232, 3.347, 17.02], [2.232, 9.954, 23.65], [3.777, 6.025, 14.047], [3.401, 9.952, 19.176], [2.276, 1.209, 21.695], [6.249, 0.91, 17.95], [2.274, 8.208, 21.691], [8.845, 9.931, 19.784], [4.674, 9.953, 23.7], [4.672, 6.451, 23.702], [8.956, 1.395, 18.063], [4.728, 10.094, 17.719], [0.862, 9.959, 22.177], [7.429, 1.023, 19.585], [7.525, 4.705, 21.698], [9.923, 6.455, 23.704], [7.983, 5.835, 11.701], [7.48, 6.459, 23.653], [0.621, 8.31, 17.964], [6.116, 2.953, 22.178], [9.589, 7.099, 17.28], [0.866, 2.959, 22.179], [6.277, 9.954, 20.105], [1.1, 6.611, 20.102], [7.527, 1.208, 21.697], [5.559, 9.603, 15.654], [7.484, 2.956, 23.655], [5.264, 2.777, 17.67], [3.525, 8.202, 23.276], [8.775, 8.206, 23.281], [5.374, 6.514, 18.207], [6.112, 6.452, 22.179], [8.778, 4.705, 23.282], [2.231, 6.458, 23.646], [3.53, 1.202, 23.279], [4.468, 3.683, 15.893], [2.236, 1.209, 19.601], [6.113, 9.954, 22.178], [-0.254, 8.208, 21.891], [6.525, 2.764, 19.886], [3.463, 9.041, 13.771], [0.939, 10.024, 19.966], [4.994, 3.697, 13.103], [8.779, 1.208, 23.282], [3.102, 7.365, 15.34], [-0.252, 1.211, 21.892], [2.276, 4.702, 21.693], [0.861, 6.456, 22.175], [1.2, 4.558, 13.824], [8.547, 8.982, 17.337], [-0.254, 4.707, 21.889], [3.58, 7.232, 18.672], [3.726, 2.256, 18.882], [5.04, 4.643, 18.341], [9.025, 6.964, 19.119], [2.2, 0.979, 14.934], [3.26, 0.502, 12.272], [1.38, 0.806, 17.656], [2.912, 9.458, 16.351], [-0.295, 8.685, 14.153], [2.465, 4.706, 19.108], [1.229, 4.168, 15.82], [5.76, 0.942, 13.637], [2.402, 5.812, 16.358], [8.694, 7.719, 15.059], [-0.048, 7.398, 12.348], [5.373, 4.941, 14.683], [8.28, 2.003, 16.012], [6.584, 2.447, 12.681], [7.379, 3.21, 14.338], [8.738, 4.328, 19.364], [10.0, 1.012, 11.25], [-0.029, 4.455, 11.575]]}, "run_times": ["melt and quench of 2 cells with the learned potential PET-MAD, 64 runs (166 atoms): 2,063 to 6,003 s each on 4 vCPUs (AMD EPYC, Intel Xeon).", "r²SCAN relaxation, 128 runs (166 atoms): 557 to 3,109 s each on 16 vCPUs (AMD EPYC, Intel Xeon).", "HSE06 single point, 4 runs (166 atoms): 847 to 1,569 s each on 16 vCPUs (AMD EPYC, Intel Xeon)."]}